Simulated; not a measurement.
{"formula": "RbTaOBr2Cl2", "space_group": "C2", "property": "effective masses", "method": {"name": "r²SCAN+rVV10 without spin–orbit coupling or phonons, as the bare bands' conductivity masses, averaged over each edge's carriers at 300 K", "program": "The DFT code and BoltzTraP2 26.3.1", "known_error": "In our tests against HSE06 with spin–orbit coupling, r²SCAN's mean masses were 8% off for the electrons of 12 semiconductors and 13% off for the holes of nine, which were mostly too light."}, "notes": ["The layers lie in the bc plane.", "A carrier's mass is the harmonic mean over directions.", "The distance to the next band is the least at one k-point, among the states within 0.1 eV of the edge.", "Spin–orbit coupling on its heavy atoms can change the masses markedly.", "Coordinates of k are in the reciprocal axes of the conventional cell.", "The remaining notes are on the crystal's structure and ground state.", "The gap of a halide in r²SCAN+rVV10 is typically 25 to 35% too narrow, by our tests.", "With spin–orbit coupling a gap in r²SCAN+rVV10 is usually too narrow, so it needn't be nearer the real one than the gap without."], "caution": "Some of these results are doubtful; see the notes after them.", "structure": {"cell": {"a": 12.955, "b": 3.917, "c": 7.636, "beta": 104.92}, "sites": [["Rb", "2a", 0, 0, 0], ["Ta", "2b", 0, 0.4613, 0.5], ["O", "2b", 0, 0.9956, 0.5], ["Br", "4c", 0.1468, 0.5036, 0.3358], ["Cl", "4c", 0.1325, 0.5025, 0.7836]], "relaxed_in": "r²SCAN+rVV10", "starting_structure": "a calculated one from the Open Quantum Materials Database"}, "values": {"electron_mass_mₑ": 2.5, "electron_masses_by_direction_mₑ": {"at 2° from c": 1.1, "along b": 4.7, "at 2° from the normal to the bc plane": 22}, "electron_mass_within_layers_mₑ": 1.8, "electron_density_of_states_mass_mₑ": 4.2, "effective_density_of_conduction_states_at_300_K_per_cm3": 2.1e+20, "conduction_bottom_at": "Γ", "distance_to_the_next_conduction_band_eV": 0.33, "hole_mass_mₑ": 1.5, "hole_masses_by_direction_mₑ": {"along b": 0.64, "along a": 2.6, "normal to the ab plane": 10}, "hole_mass_within_layers_mₑ": 1.2, "hole_density_of_states_mass_mₑ": 2.1, "effective_density_of_valence_states_at_300_K_per_cm3": 7.8e+19, "valence_top_at": "Γ", "distance_to_the_next_valence_band_eV": 0.16}, "ground_state": {"method": "r²SCAN+rVV10", "program": "dft", "energy_above_hull_meV_per_atom": 23, "magnetic_order": "none"}, "notes_on_the_results": {"notes": ["With spin–orbit coupling the conduction bottom is at a point near k = (0.17, 0, 0.04), so the electrons' masses may differ from these."]}, "run_times": {"this_property": ["r²SCAN+rVV10 single point with band energies (7 atoms, 60 k-points, bands at 86 k-points): 21 s on 4 vCPUs (Intel Xeon).", "r²SCAN+rVV10 single point with band energies, 4 runs (7 atoms, 60 k-points): from 10 s (bands at 261 k-points) to 13 s (bands at 320 k-points) on 16 vCPUs (Intel Xeon), summing to 46 s.", "BoltzTraP2, band interpolation and Boltzmann transport (7 atoms, 6 bands, 608 irreducible k-points): 10 s on 4 vCPUs (AMD EPYC).", "Together these used 14 vCPU-minutes."]}}